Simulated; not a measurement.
{"material": "amorphous Si₆₄Ca₂₈B₈ oxide", "family": "silicate glasses and oxynitrides", "design": {"base": "Si", "second": "B", "second_percent": 8, "third": "Ca", "third_percent": 28, "fourth": null, "fourth_percent": 0, "nitrogen": 0}, "nominal_atomic_percent": {"B": 2.99, "Ca": 10.45, "O": 62.69, "Si": 23.88}, "method": "One cell of this glass, which learned potentials quenched from the melt and DFT then relaxed. One cell's values scatter about the glass's. Springs kept the hot anions from pairing. So fast a quench leaves more disorder than a real glass has, and the composition may really crystallise or unmix. VASP then calculated the cells in r²SCAN+rVV10 at one k-point, without spin. A cell counts as relaxed if no force is over 0.15 eV/Å. A learned potential proposes how the ions follow a strain or a field, and directions in which it slides are pinned. That can leave one cell's modulus a fifth too high. The moduli are Voigt's averages, an upper bound. Neighbours are counted within 1.32 times the cation's usual distance to its three nearest anions, and their means are over the cations. The mean bond length averages each kind of bond's median. The formation energy is from the elements' crystals and molecules, whose runs had their own cutoff and k-meshes, with no correction. The electrons' responses are plain r²SCAN's. The spectrum is of independent electrons on a finer mesh, with the empty bands raised by HSE06's shift. Tauc's line is fitted where α is 30,000 to 200,000 per cm, and no gap is given where it ends well below the cells' lowest transitions. The index is at 633 nm, from ε∞ in a finite field, with that spectrum's dispersion.", "check_against_measurements": {"summary": "Against measurements on dense films and bulk glasses of oxides and oxynitrides, this method's mean error, and its root-mean-square error in a change, were: density 1% low and 5% (45 cases); Young's modulus 18% low and 21% (29 cases); index 1% high and 3% (34 cases); dielectric constant κ 3% low and 37% (76 cases); Tauc gap 13% low and 23% (31 cases, and 1 with no value). Over amorphous materials of all sorts, they were 1% high and 2% for 50 bond lengths, and 1% high and 13% for 53 coordination numbers. No formation energy or thermal conductivity was compared.", "properties": {"density": {"bar": "met", "least_change_taken_as_resolved": "12%"}, "Young's modulus": {"bar": "missed, with an error in a change of 21% (23% among films), against a bar of 11% and 64% for predicting no change", "least_change_taken_as_resolved": "26%"}, "refractive index": {"bar": "missed, with an error in a change of 4.1% among films, against a bar of 3.5% and 19% for predicting no change", "least_change_taken_as_resolved": "7%"}, "dielectric constant κ": {"bar": "missed, with an error in a change of 37% (45% among films), against a bar of 15% and 90% for predicting no change", "least_change_taken_as_resolved": "45%"}, "Tauc gap": {"bar": "missed, with an error in a change of 23%, against a bar of 9% and 39% for predicting no change", "least_change_taken_as_resolved": "26%"}, "mean bond length": {"bar": "missed, with an error in a change of 2.7% among films, against a bar of 2% and 22% for predicting no change", "least_change_taken_as_resolved": "4%"}, "mean coordination number": {"bar": "missed, with an error in a change of 13% (15% among films), against a bar of 10% and 69% for predicting no change", "least_change_taken_as_resolved": "17%"}}}, "atoms_in_the_cell": {"B": 4, "Ca": 10, "O": 64, "Si": 24}, "density_g_per_cm3": 2.501, "youngs_modulus_gpa": 64.788, "mean_coordination": 4.421, "mean_bond_length_angstrom": 1.883, "formation_energy_ev_per_atom": -3.046, "static_dielectric_constant": 6.001, "refractive_index": 1.555, "tauc_gap_ev": 6.487, "bulk_modulus_gpa": 48.21, "shear_modulus_gpa": 25.387, "electronic_dielectric_constant": 2.386, "hse06_gap_between_levels_at_gamma_ev": 5.589, "failures": [], "structure_from_the_learned_potential": {"cubic_cell_side_angstrom": 11.298, "positions_angstrom": {"B": [[0.97, 8.896, 9.081], [10.694, 9.23, 10.84], [3.362, 4.117, 1.418], [1.434, 6.638, 1.402]], "Ca": [[4.747, 1.079, 7.741], [8.605, 7.134, 9.777], [1.704, 10.78, 1.391], [10.768, 1.129, 10.413], [8.023, 0.679, 8.555], [7.08, 7.318, 6.421], [8.066, 3.961, 7.685], [4.922, 9.133, 4.8], [8.128, 1.495, 1.538], [2.542, 0.305, 4.799]], "O": [[8.753, 0.02, 11.181], [11.094, 8.489, 9.722], [0.582, 8.39, 4.518], [4.616, 9.626, 0.946], [4.515, 1.969, 10.253], [3.96, 5.323, 1.188], [9.719, 1.445, 4.081], [0.728, 2.069, 5.368], [7.159, 2.753, 10.989], [1.05, 5.613, 9.09], [5.429, 7.114, 0.117], [2.248, 5.901, 6.733], [7.203, 8.294, 8.502], [5.228, 8.607, 6.916], [8.794, 6.301, 7.636], [1.427, 3.528, 7.532], [1.211, 5.349, 1.805], [2.033, 8.059, 9.101], [8.31, 1.869, 6.47], [1.847, 1.105, 10.815], [2.793, 9.588, 3.732], [4.932, 9.006, 9.67], [3.671, 4.53, 5.075], [3.689, 0.796, 1.222], [2.984, 7.114, 4.508], [0.137, 10.509, 6.12], [0.325, 1.216, 7.857], [5.073, 11.048, 3.148], [6.227, 2.738, 8.52], [0.203, 3.158, 3.052], [2.73, 1.317, 6.798], [9.519, 9.606, 4.616], [5.032, 11.289, 5.638], [1.646, 7.697, 2.253], [9.846, 10.776, 8.427], [9.169, 2.537, 9.218], [9.334, 6.56, 5.13], [10.242, 5.422, 2.96], [9.636, 2.807, 0.451], [6.778, 5.084, 5.891], [7.077, 8.742, 4.302], [9.126, 7.793, 2.803], [8.514, 4.905, 10.118], [3.477, 6.093, 9.96], [2.941, 3.333, 0.406], [5.782, 4.085, 3.548], [8.221, 3.476, 4.344], [9.479, 8.79, 0.059], [7.087, 1.18, 4.139], [6.32, 0.458, 0.94], [1.113, 10.075, 8.443], [5.425, 4.54, 10.416], [1.429, 6.923, 0.085], [0.107, 10.228, 0.049], [11.02, 5.374, 6.812], [6.146, 10.795, 8.265], [7.043, 9.096, 0.077], [3.282, 3.631, 2.692], [7.616, 5.786, 3.404], [10.563, 8.11, 6.699], [0.869, 0.613, 3.211], [1.19, 5.209, 4.405], [4.449, 2.033, 4.321], [8.335, 10.125, 2.211]], "Si": [[10.811, 9.158, 5.458], [2.539, 5.679, 5.165], [1.113, 5.091, 7.572], [1.994, 8.215, 3.759], [5.877, 9.2, 8.295], [7.064, 4.626, 4.4], [4.614, 5.766, 11.05], [8.372, 1.951, 4.903], [5.021, 11.143, 1.497], [8.361, 9.931, 0.553], [5.527, 0.77, 4.35], [5.836, 3.0, 10.055], [11.227, 10.933, 7.716], [4.313, 3.602, 3.921], [9.971, 6.584, 6.621], [0.022, 1.781, 3.903], [5.482, 8.733, 11.15], [8.414, 9.1, 3.5], [9.103, 6.374, 3.534], [8.722, 3.376, 10.55], [0.386, 4.742, 3.072], [1.33, 2.054, 6.903], [1.987, 6.658, 9.897], [3.2, 1.788, 11.255]]}}, "structure_relaxed_by_dft": {"cubic_cell_side_angstrom": 11.245, "positions_angstrom": {"B": [[0.983, 8.849, 9.031], [10.637, 9.201, 10.79], [3.295, 4.104, 1.42], [1.458, 6.583, 1.374]], "Ca": [[4.702, 1.059, 7.747], [8.573, 7.095, 9.744], [1.723, 10.681, 1.397], [10.748, 1.153, 10.383], [7.993, 0.675, 8.563], [7.004, 7.25, 6.408], [8.036, 3.936, 7.648], [4.873, 9.075, 4.769], [8.097, 1.516, 1.568], [2.541, 0.315, 4.768]], "O": [[8.698, 0.062, 11.103], [11.064, 8.443, 9.694], [0.569, 8.333, 4.494], [4.546, 9.609, 0.957], [4.503, 1.96, 10.235], [3.908, 5.31, 1.196], [9.683, 1.39, 4.057], [0.722, 2.053, 5.34], [7.154, 2.722, 10.955], [1.019, 5.572, 9.048], [5.376, 7.102, 0.141], [2.239, 5.891, 6.707], [7.121, 8.206, 8.502], [5.173, 8.557, 6.888], [8.732, 6.257, 7.601], [1.423, 3.514, 7.488], [1.241, 5.284, 1.758], [2.035, 7.995, 8.999], [8.298, 1.885, 6.448], [1.842, 1.077, 10.739], [2.76, 9.564, 3.669], [4.853, 8.981, 9.634], [3.714, 4.542, 5.051], [3.652, 0.832, 1.257], [2.993, 7.107, 4.487], [0.161, 10.468, 6.089], [0.301, 1.219, 7.837], [5.027, 10.996, 3.163], [6.205, 2.717, 8.494], [0.195, 3.131, 3.028], [2.715, 1.299, 6.778], [9.468, 9.594, 4.601], [4.994, 11.211, 5.652], [1.628, 7.634, 2.241], [9.782, 10.683, 8.378], [9.156, 2.541, 9.187], [9.248, 6.539, 5.089], [10.241, 5.44, 2.931], [9.618, 2.805, 0.488], [6.763, 5.036, 5.792], [7.028, 8.709, 4.267], [9.093, 7.795, 2.773], [8.476, 4.897, 10.111], [3.485, 6.025, 9.876], [2.879, 3.33, 0.394], [5.767, 4.034, 3.45], [8.206, 3.426, 4.251], [9.404, 8.776, 0.037], [7.063, 1.137, 4.147], [6.28, 0.486, 0.964], [1.123, 10.044, 8.42], [5.433, 4.515, 10.418], [1.481, 6.901, 0.066], [0.098, 10.196, 0.069], [10.955, 5.343, 6.745], [6.129, 10.733, 8.251], [6.971, 9.094, 0.095], [3.242, 3.591, 2.689], [7.609, 5.728, 3.285], [10.499, 8.074, 6.672], [0.884, 0.591, 3.183], [1.223, 5.174, 4.37], [4.442, 2.029, 4.348], [8.302, 10.129, 2.201]], "Si": [[10.76, 9.124, 5.433], [2.556, 5.666, 5.142], [1.096, 5.071, 7.521], [1.979, 8.18, 3.728], [5.82, 9.145, 8.27], [7.052, 4.582, 4.296], [4.591, 5.737, 11.015], [8.351, 1.923, 4.876], [4.977, 11.115, 1.518], [8.299, 9.923, 0.54], [5.502, 0.752, 4.373], [5.826, 2.98, 10.035], [11.17, 10.879, 7.686], [4.304, 3.582, 3.893], [9.9, 6.552, 6.576], [0.03, 1.753, 3.874], [5.42, 8.713, 11.11], [8.37, 9.09, 3.481], [9.07, 6.363, 3.481], [8.706, 3.368, 10.527], [0.413, 4.709, 3.04], [1.315, 2.037, 6.876], [2.0, 6.606, 9.819], [3.169, 1.788, 11.211]]}}, "run_times": ["melt and quench on the learned potential PET-MAD-S 1.6 (with VASP's single points, to correct its pressure), 6 runs (99 to 102 atoms): 5,075 to 7,399 s each on 4 vCPUs (AMD EPYC, Intel Xeon).", "r²SCAN+rVV10 relaxation in VASP, 6 runs (99 to 102 atoms): 277 to 1,961 s each on 16 vCPUs (AMD EPYC, Intel Xeon).", "r²SCAN response to a field in VASP, 4 runs (99 to 102 atoms): 780 to 2,984 s each on 16 vCPUs (AMD EPYC, Intel Xeon).", "r²SCAN+rVV10 force constants in VASP, 4 runs (99 to 102 atoms): 518 to 1,382 s each on 16 vCPUs (AMD EPYC, Intel Xeon).", "r²SCAN+rVV10 elastic constants in VASP, 6 runs (99 to 102 atoms): 685 to 1,883 s each on 16 vCPUs (AMD EPYC, Intel Xeon).", "HSE06 levels in VASP, 4 runs (99 to 102 atoms): 203 to 298 s each on 16 vCPUs (AMD EPYC).", "r²SCAN optical spectrum in VASP, 4 runs (99 to 102 atoms): 690 to 926 s each on 16 vCPUs (AMD EPYC)."]}